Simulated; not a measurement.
{"formula": "Ti6RuAl", "space_group": "C2/m", "property": "Mössbauer parameters", "of": {"nucleus": "99Ru"}, "method": {"name": "r²SCAN", "program": "dft", "known_error": "In our tests its isomer shifts missed 11 measured ones by 0.06 mm/s on average, of a range of 1.9."}, "notes": ["The parameters are for atoms at rest. Velocities are for the γ ray of 89.4 keV. The coupling is eQVzz, for the excited level's tabulated quadrupole moment Q of +231 mb (Stone, IAEA, INDC(NDS)-0833, 2021).", "The isomer shift is against Ru metal, from the density at the nucleus by a straight line that is fitted to the measured shifts of 11 sites. Four of those are complex ions, which we calculated in salts of our own choice. We haven't compared this nucleus's calculated couplings with measured ones.", "Where the asymmetry is near 1, the signs and Vzz's axis say little."], "values": {"sites": {"Ru": {"isomer_shift_mm_per_s": 0.13, "quadrupole_coupling_mm_per_s": 0.29, "Vzz_1e21_V_per_m2": 3.81, "asymmetry": 0.81, "Vzz_axis": "at 27° to its shortest bond (to Ti)"}}}, "structure": {"cell": {"a": 5.535, "b": 8.979, "c": 5.285, "beta": 99.17}, "sites": [["Ti", "4i", 0.243, 0, 0.441], ["Ti", "8j", 0.1319, 0.2243, 0.7469], ["Ru", "2a", 0, 0, 0], ["Al", "2b", 0, 0.5, 0]], "relaxed_in": "r²SCAN", "starting_structure": "a calculated one from the Alexandria database"}, "ground_state": {"method": "r²SCAN", "program": "dft", "energy_above_hull_meV_per_atom": 70, "magnetic_order": "none"}, "notes_on_the_results": {"notes": ["By Löwdin's projections, Ru's d orbitals hold 7.48 electrons, and dxy + dx²−y² − (dxz + dyz)/2 − dz² is +0.05, with z along the axis of Vzz. These counts move charge from anions to cations, so they compare only between sites with like neighbours, and to about 0.03 electron. A positive imbalance makes Vzz more positive, but uneven p orbitals, which aren't counted, often outweigh it."]}, "run_times": {"this_property": ["r²SCAN single point with electric field gradients, 2 runs (8 atoms): 20 s (1,536 k-points) and 33 s (3,168 k-points) on 16 vCPUs (AMD EPYC).", "r²SCAN single point (8 atoms, 672 k-points): 11 s on 16 vCPUs (AMD EPYC).", "Together these used 17 vCPU-minutes."]}}